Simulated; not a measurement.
{"formula": "K5Zr2F13", "space_group": "C2/m", "property": "band gap", "method": {"name": "HSE06, without phonons or spin–orbit coupling, but for the values that name the coupling", "program": "dft"}, "notes": ["Coordinates of k are in the reciprocal axes of the conventional cell."], "values": {"band_gap_eV": 8.64, "gap_type": "indirect, but nearly direct", "valence_top_at": "zone-boundary point k = (1, 0, −0.5)", "conduction_bottom_at": "Γ", "least_direct_gap_eV": 8.67, "least_direct_gap_at": "Γ", "band_gap_with_spin_orbit_eV": 8.64}, "structure": {"cell": {"a": 12.521, "b": 6.079, "c": 8.983, "beta": 97.51}, "sites": [["K", "2a", 0, 0, 0], ["K", "4i", 0.1551, 0, 0.4282], ["K", "4i", 0.2788, 0, 0.8422], ["Zr", "4i", 0.4265, 0, 0.2635], ["F", "2d", 0, 0.5, 0.5], ["F", "8j", 0.0506, 0.2823, 0.252], ["F", "8j", 0.1326, 0.2956, 0.9114], ["F", "8j", 0.1723, 0.284, 0.6414]], "relaxed_in": "r²SCAN", "starting_structure": "a guess, made by putting other elements into another crystal's structure, and relaxing or resizing it with learned potentials"}, "ground_state": {"method": "r²SCAN", "program": "dft", "energy_above_hull_meV_per_atom": 1, "band_gap_eV": 7.09, "magnetic_order": "none"}, "notes_on_the_results": {"notes": ["Spin–orbit coupling doesn't change the gap in r²SCAN on this structure, and so is taken not to change HSE06's."], "on_the_method": {"known_error": "In our tests on 19 halides to which it gave over 6 eV, HSE06 was 2 eV narrower than the measured gap on average."}}, "run_times": {"this_property": ["HSE06 single point with band energies (20 atoms, 18 k-points, bands at 4 k-points): 13 s on 16 vCPUs (AMD EPYC).", "r²SCAN+SOC single point with band energies (20 atoms, 30 k-points, with a search for the band edges over many further k-points): 15 s on 16 vCPUs (AMD EPYC).", "Together these used 7.5 vCPU-minutes.", "Of these, the runs added for a study of the band edges with spin–orbit coupling (methods run: r²SCAN+SOC) used 4.0 vCPU-minutes.", "A calculation may also rest on runs that weren't added for it."]}}